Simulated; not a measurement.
{"formula": "Ag3NbCl2F6", "space_group": "C2/m", "property": "spin–orbit splittings at the band edges", "method": {"name": "r²SCAN with spin–orbit coupling", "program": "dft", "known_error": "In our tests on 11 semiconductors with no atom heavier than tellurium, r²SCAN's split-off energies were typically 5% under the measured ones (in Carrier and Wei, arXiv:cond-mat/0403409), while its gaps are usually too narrow, and its spin splittings have had only one test against measurement (Sakano et al., arXiv:1205.3005)."}, "notes": ["The bands, and so the gap, were made self-consistent with spin–orbit coupling, with no atom moved.", "The crystal has an inversion, which with time reversal keeps every level twofold, so no band's spins are split.", "Coordinates of k are in the reciprocal axes of the conventional cell.", "The remaining notes are on the crystal's structure and ground state.", "r²SCAN puts Cu's and Ag's filled d levels too high, so such a compound's gap is typically 1 to 2 eV too narrow, and can close."], "values": {"r²SCAN_gap_without_the_coupling_eV": 2.43, "r²SCAN_gap_with_the_coupling_eV": 2.35, "valence_top_at": "zone-boundary point k = (1, 0, −0.5)", "conduction_bottom_at": "Γ", "valence_spin_splitting_meV": 0, "valence_spin_splitting_coefficient_α_eV_Å": 0, "conduction_spin_splitting_meV": 0, "conduction_spin_splitting_coefficient_α_eV_Å": 0}, "structure": {"cell": {"a": 13.576, "b": 7.018, "c": 4.622, "beta": 92.31}, "sites": [["Ag", "2a", 0, 0, 0], ["Ag", "4f", 0.25, 0.25, 0.5], ["Nb", "2d", 0, 0.5, 0.5], ["Cl", "4i", 0.1794, 0, 0.1818], ["F", "4i", 0.3871, 0, 0.7312], ["F", "8j", 0.0609, 0.3052, 0.7331]], "relaxed_in": "r²SCAN", "starting_structure": "a calculated one from the Alexandria database"}, "ground_state": {"method": "r²SCAN", "program": "dft", "energy_above_hull_meV_per_atom": 19, "magnetic_order": "none"}, "notes_on_the_results": {"notes": ["Without the coupling, neither edge is a threefold level that lies clear of the other bands, so no split-off energy is given."]}, "run_times": {"this_property": ["r²SCAN+SOC single point with band energies (12 atoms, 48 k-points, with a search for the band edges over many further k-points): 20 s on 16 vCPUs (Intel Xeon)."]}}